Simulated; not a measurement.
{"formula": "BaHgF4", "space_group": "C2/c", "property": "Bader charges", "method": {"name": "r²SCAN, with Bader's analysis of the density", "program": "our DFT code", "known_error": "In our tests on over 100 crystals, our DFT code's and VASP's mean charges of an element differed by 0.01 e in the median, and by about 0.3 e at most, in perchlorates, where our DFT code's match a calculation with all the electrons."}, "notes": ["Sites are numbered by element in the order of the structure's list, and are given only where an element's atoms differ by 0.05 e or more.", "A Bader charge is not an oxidation state: in a salt it's usually smaller, and in an alloy it also counts how the atoms share the space.", "Our own script averages the atoms' charges, and gives any maximum of the density on a bond between two like atoms of a non-metal or metalloid to those atoms.", "The values leave out spin–orbit coupling.", "The remaining notes are on the crystal's structure and ground state.", "The gap of a halide in r²SCAN is typically 25 to 35% too narrow, by our tests.", "With spin–orbit coupling a gap in r²SCAN is usually too narrow, so it needn't be nearer the real one than the gap without."], "values": {"mean_charges_e": {"Ba": 1.73, "Hg": 1.32, "F": -0.76}, "charges_of_unlike_sites_e": {"F1": -0.73, "F2": -0.79}, "mean_basin_volumes_Å3": {"Ba": 23.8, "Hg": 19.8, "F": 15.7}}, "structure": {"cell": {"a": 12.724, "b": 6.076, "c": 6.129, "beta": 114.15}, "sites": [["Ba", "4e", 0, 0.2335, 0.25], ["Hg", "4c", 0.25, 0.25, 0], ["F", "8f", 0.1155, 0.4375, 0.0257], ["F", "8f", 0.1393, 0.0327, 0.6444]], "relaxed_in": "r²SCAN", "starting_structure": "a calculated one from the Open Quantum Materials Database"}, "ground_state": {"method": "r²SCAN", "program": "our DFT code", "energy_above_hull_meV_per_atom": 26, "magnetic_order": "none"}, "run_times": {"this_property": ["Our DFT code, r²SCAN single point with Bader charges (12 atoms, 200 k-points): 46 s on 4 vCPUs (Intel Xeon)."]}}